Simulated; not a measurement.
{"step": "CH3CHCH2* → CH3CHCH* + H*", "face": "RuAl(100)", "about": "Part of a network of reactions for the thermal atomic layer deposition of RuAl on itself. The slab was cut from the crystal at rev-vdW-DF2's lattice (a = 2.993 Å), and is 8.8 Å thick, with its lowest 57% of atoms held and Al outermost. In rev-vdW-DF2 it had the lowest surface energy of 8 endings of 5 low-index faces that aren't polar, each in its smallest cell, at chemical potentials midway between those of the film's equilibria with its two neighbouring solids. In rev-vdW-DF2's tests of this slab with Cl, CO and an adatom, a finer k-mesh than the energies' moved an energy of adsorption by up to 0.02 eV (0.9%), a wider cell (where the site was the same) by 0.02 eV (0.9%), and more held layers by 0.02 eV (1.2%), where the percentages are of those energies' mean size.", "method": "Plane-wave PAW DFT in our DFT code. rev-vdW-DF2 made the structures and vibrations, from starts that learned potentials proposed, and r²SCAN+rVV10, optB88-vdW and RPBE are single points on those structures. optB88-vdW is close kin to rev-vdW-DF2, so their agreement shows little, and RPBE has no dispersion, so it binds large fragments too weakly. A star marks what is adsorbed. Each fragment is alone in its cell on a clean face, where a film that grows is crowded and rough. Energies are electronic, with no zero-point energy unless they say so. The slab is Al48Ru36, with its lowest 48 atoms held, in a cell of 1.07 nm² by 27.5 Å, with a dipole correction. Its k-mesh is 2×2 shifted for structures and 3×3 for energies, which are extrapolated from a Gaussian smearing of 0.2 eV. Each energy had a search for lower electronic states. rev-vdW-DF2's also tested for a magnet, and the other methods have spin only where it found one. Wavenumbers are with the slab held still, so by the reduced mass the stretch of a bond to one of its atoms is too low, by up to about half where that atom is much the lighter. Reactants and products are each at their lowest found, and apart, from runs that aren't among those timed here. Free molecules and solids were relaxed in rev-vdW-DF2 too, in cells and meshes of their own, and each method has one cutoff for them and the slab. Atoms count as bonded within 1.22 times the sum of their covalent radii plus 0.1 Å, and hollows of different stacking aren't told apart.", "search": "The learned potential PET-MAD began 18 scans and 40 guesses with the bonds half made, and refined the lowest, which it also tried at 24 other places. Another learned potential climbed from 32 copies of the lowest tops. DFT tried 3 of the lowest paths, and a lower one may exist. Moves between sites and conformers are taken to be faster than the step. One calculator jumped between all these structures, which is the likely cause of any warning on its trajectory's energy.", "known_errors": ["Against 15 barriers of small molecules on Ru, Rh, Ir and NiAl, derived from measurements (three are those of functionals that match molecular beams, one of them RPBE), the mean absolute error was 0.41 eV (46% of the mean size) in rev-vdW-DF2, 0.50 (55%) in r²SCAN+rVV10, 0.35 (39%) in optB88-vdW and 0.16 (18%) in RPBE. On average rev-vdW-DF2 put the 7 from the gas 0.56 eV (77%) too low, the 5 splittings on the surface 0.29 eV (31%) too low and the 3 recombinations 0.28 eV (22%) too high. In rev-vdW-DF2, 29 differences between them of over 0.2 eV (0.87 on average) were 58% off, and 86% had the right sign. So rev-vdW-DF2 missed our pass mark (0.2 eV and 25%, with differences under 50% off and 85% right in sign). RPBE met it. Trends between faces are barely tested. No measured case had a halogen, a precursor or a large ligand, or was on Mo or a silicide.", "A random 162 steps were searched again on PET-MAD alone, about three times as hard and from another seed. In rev-vdW-DF2 its top was over 0.1 eV lower (about 14% of a typical barrier) in 24, and that much higher in 11. Only 10 of the lower ones were converged saddles that lead to the products, and those were at most 0.5 eV lower.", "As a test of the program alone, VASP made r²SCAN+rVV10 single points on the same structures for 1099 steps of smaller fragments without spin. Its barriers differed from our DFT code's by a mean 0.004 eV (0.6% of their mean size), and by at most 0.03."], "outcome": "The top is a saddle that was converged on DFT's forces, with a negative curvature along its mode. DFT relaxations from its two sides gave the structures before and after it. Those could stop at 0.05 eV/Å, so either may be a shelf and no true minimum.", "top_above_the_reactants_eV": {"rev-vdW-DF2": 1.16, "r²SCAN+rVV10": 1.05, "optB88-vdW": 1.26, "RPBE": 1.28, "range": "0.23 eV, 19% of their mean size (0.21 eV without RPBE)"}, "top_above_the_free_molecule_eV": {"rev-vdW-DF2": 0.29, "r²SCAN+rVV10": 0.33, "optB88-vdW": 0.3, "RPBE": 1.03, "range": "0.74 eV, 152% of their mean size (0.04 eV without RPBE)", "signs": "agree"}, "reaction_energy_eV": {"rev-vdW-DF2": 0.48, "r²SCAN+rVV10": 0.52, "optB88-vdW": 0.41, "RPBE": 0.24, "range": "0.28 eV, 68% of their mean size (0.11 eV without RPBE)", "signs": "agree"}, "rates": {"about": "By transition-state theory, at kT/h over the highest in free energy of the top and the two sides, with no tunnelling, diffusion or count of equivalent paths. Where two fragments meet, a constant is per site, and is to be multiplied by both coverages. The adsorbate's atoms vibrate harmonically on a rigid slab, with imaginary modes and those under 50 cm⁻¹ raised to that, which understates the entropy of what is loosely bound.", "°C": [200, 300, 400], "forward": {"rev-vdW-DF2_zero_point_change_to_the_top_eV": -0.15, "rev-vdW-DF2_prefactor_over_the_top_at_300_°C_per_s": "3.9e+12", "log10_rate_constant_per_s": {"rev-vdW-DF2": [1.8, 3.7, 5.1], "r²SCAN+rVV10": [3.0, 4.7, 5.9], "optB88-vdW": [0.8, 2.9, 4.4], "RPBE": [0.6, 2.7, 4.2], "range": [2.4, 2.0, 1.7], "range_without_RPBE": [2.2, 1.8, 1.5]}}, "backward": {"rev-vdW-DF2_zero_point_change_to_the_top_eV": -0.05, "rev-vdW-DF2_prefactor_over_the_top_at_300_°C_per_s": "2.8e+11", "log10_rate_constant_per_s": {"rev-vdW-DF2": [4.7, 5.9, 6.7], "r²SCAN+rVV10": [6.4, 7.2, 7.9], "optB88-vdW": [3.0, 4.5, 5.5], "RPBE": [1.0, 2.8, 4.1], "range": [5.4, 4.4, 3.8], "range_without_RPBE": [3.4, 2.7, 2.4]}}, "from_the_gas": {"about": "Of an ideal gas that is trapped at every collision, and then either leaves or takes this step, on 15 sites a nm².", "collisions_per_site_and_s_at_10_Pa": [12000.0, 11000.0, 10000.0], "log10_chance_per_collision": {"rev-vdW-DF2": [-6.4, -6.1, -5.8], "r²SCAN+rVV10": [-6.8, -6.4, -6.0], "optB88-vdW": [-6.5, -6.1, -5.8], "RPBE": [-14.3, -12.6, -11.3], "range": [7.9, 6.5, 5.5], "range_without_RPBE": [0.4, 0.3, 0.2]}}}, "in_rev-vdW-DF2": {"apart": {"CH3CHCH2*": "C to 1 Al (×2)", "CH3CHCH*": "C to 1 Al", "H*": "H to 1 Al"}, "along_the_path": {"before": {"eV_against_the_top_on_the_structures_mesh": -1.13, "parting_C1–H2_Å": 1.11, "bonded": "C to 1 Al (×2)"}, "top": {"eV_against_the_top_on_the_structures_mesh": 0.0, "parting_C1–H2_Å": 1.47, "bonded": "C to 1 Al (×2); H to 1 Ru"}, "after": {"eV_against_the_top_on_the_structures_mesh": -0.58, "parting_C1–H2_Å": 2.73, "bonded": "C to 1 Al; H to 1 Ru"}}, "at_the_top": {"bonds_to_the_slab_Å": {"C1–Al(s)": [2.01], "H2–Ru(s)": [1.84], "C4–Al(s)": [2.1]}, "own_bonds_Å": {"C1–H3": 1.11, "C1–C4": 1.46, "C4–H5": 1.1, "C4–C6": 1.52, "C6–H7": 1.1, "C6–H8": 1.1, "C6–H9": 1.1}, "bader_charge_e": -1.44, "bader_charges_e": {"C1": -0.68, "H2": -0.21, "H3": -0.01, "C4": -0.48, "H5": -0.02, "C6": 0.03, "H7": -0.02, "H8": -0.03, "H9": -0.02}, "work_function_eV": {"clean": 3.36, "with_it": 3.6}, "d_band_centre_of_the_bonded_atoms_when_clean_eV": -1.24, "largest_move_of_a_slab_atom_Å": 0.23, "wavenumbers_cm-1": "715i 80 141 190 234 246 327 414 562 691 797 903 946 987 1014 1111 1149 1224 1295 1353 1424 1442 2848 2894 2911 2941 2971", "structure_Å": "C1 0.00 0.00 1.77; H2 0.53 -0.74 0.61; H3 0.92 -0.23 2.35; C4 -1.19 -0.72 2.19; H5 -2.06 -0.05 2.36; C6 -1.06 -1.79 3.26; H7 -2.01 -2.33 3.41; H8 -0.31 -2.55 2.97; H9 -0.75 -1.38 4.23; Al(s) 0.08 1.27 0.21; Ru(s) 0.55 -0.85 -1.22; Al(s) -1.61 -1.27 0.21"}}, "notes": ["No barrier was sought between the gas and its adsorbed state."], "run_times": ["a search for a fragment's poses with the learned potential PET-MAD (93 atoms): 511 s on 16 vCPUs (AMD EPYC).", "a search for a step's saddles with the learned potential PET-MAD (93 atoms): 1,714 s on 16 vCPUs (AMD EPYC).", "rev-vdW-DF2 search for a saddle and its ends in our DFT code, with the learned potential PET-MAD choosing the steps, 2 runs (93 atoms): 626 to 799 s each on 16 vCPUs (AMD EPYC).", "rev-vdW-DF2 relaxation of a slab in our DFT code (84 atoms): 28 s on 16 vCPUs (AMD EPYC).", "rev-vdW-DF2 single point on a slab in our DFT code, with a search for lower electronic states, 3 runs (84 to 93 atoms): 16 to 281 s each on 16 vCPUs (AMD EPYC).", "r²SCAN+rVV10 single point on a slab in our DFT code, with a search for lower electronic states, 2 runs (84 to 93 atoms): 105 to 187 s each on 16 vCPUs (AMD EPYC).", "optB88-vdW single point on a slab in our DFT code, with a search for lower electronic states, 2 runs (84 to 93 atoms): 30 to 68 s each on 16 vCPUs (AMD EPYC).", "RPBE single point on a slab in our DFT code, with a search for lower electronic states, 2 runs (84 to 93 atoms): 25 to 50 s each on 16 vCPUs (AMD EPYC).", "searches for saddles and their ends with a learned potential, and not DFT (93 atoms): 8 s on one shared H100.", "rev-vdW-DF2 force constants of an adsorbate by finite differences in our DFT code, 2 runs (93 atoms): 487 to 513 s each on 16 vCPUs (AMD EPYC)."]}